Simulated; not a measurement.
{"formula": "CuSc5S8", "space_group": "F-43m", "property": "Seebeck coefficient against doping and temperature", "of": {"carriers": "electrons"}, "method": {"name": "Boltzmann equation at a constant relaxation time, on r²SCAN's bands with spin–orbit coupling", "program": "The DFT code and BoltzTraP2 26.3.1", "known_error": "In our only tests with gaps over 1 eV in r²SCAN, on three oxides and TiCoSb, whose gaps reach 2.2 eV, it fell short of all 14 measured coefficients, typically by a third."}, "notes": ["BoltzTraP2 interpolated the bands from 50 k-points that symmetry leaves distinct, and misses further points near the edges by about 1 meV.", "Each mass is that of one parabolic band with as many electrons and the same conductivity or Seebeck coefficient. Those are of the electrons alone, and count the undoped crystal's own among them.", "While one sign of carrier conducts, the coefficient depends on how the relaxation time changes with energy, and not on its length. The second set of values has scattering in proportion to the density of states, which in doped crystals missed measurements by more, nearly always falling short, and sometimes had the wrong sign.", "The highest power factor is sought among the dopings of 10¹⁷ to 10²¹ per cm³ that give the coefficient the carriers' own sign, and leave the Fermi level within 0.5 eV of the gap.", "Doping only moves the Fermi level in the static crystal's bands, which is crude at 10²¹ per cm³. Phonon drag and polarons are left out, and whether the crystal can be so doped or so heated isn't calculated.", "The remaining notes are on the crystal's structure and ground state.", "r²SCAN puts Cu's and Ag's filled d levels too high, so such a compound's gap is typically 0.6 to 1.1 eV too narrow, and can close."], "caution": "Some of these results are doubtful; see the notes after them.", "structure": {"cell": {"a": 10.577}, "sites": [["Cu", "4a", 0, 0, 0], ["Sc", "4c", 0.25, 0.25, 0.25], ["Sc", "16e", 0.6304, 0.6304, 0.6304], ["S", "16e", 0.3832, 0.3832, 0.3832], ["S", "16e", 0.8715, 0.8715, 0.8715]], "relaxed_in": "r²SCAN", "starting_structure": "a calculated one from the Alexandria database"}, "values": {"net_doping_per_cm3": [1e+18, 1e+19, 1e+20, 1e+21], "seebeck_coefficient_microvolt_per_K": {"300 K": [-554, -358, -177, -51], "600 K": [-652, -454, -260, -98], "900 K": [-676, -506, -310, -131]}, "seebeck_coefficient_with_scattering_by_density_of_states_microvolt_per_K": {"300 K": [-482, -288, -125, -24], "600 K": [-588, -391, -203, -54], "900 K": [-632, -445, -251, -80]}, "conductivity_over_relaxation_time_1e18_per_ohm_m_s": {"300 K": [0.039, 0.39, 3.9, 34], "600 K": [0.037, 0.37, 3.7, 33], "900 K": [0.038, 0.34, 3.4, 31]}, "undoped_seebeck_coefficient_microvolt_per_K": {"600 K": -743, "900 K": -558}, "undoped_seebeck_coefficient_with_scattering_by_density_of_states_microvolt_per_K": {"600 K": -1008, "900 K": -695}, "undoped_conductivity_over_relaxation_time_1e18_per_ohm_m_s": {"600 K": 0.00013, "900 K": 0.012}, "undoped_carriers_of_each_sign_per_cm3": {"600 K": 3000000000000000.0, "900 K": 3e+17}, "fermi_level_above_the_conduction_band_bottom_eV": {"300 K": [-0.1, -0.03, 0.04, 0.21], "600 K": [-0.25, -0.14, -0.01, 0.19], "900 K": [-0.43, -0.26, -0.07, 0.17]}, "conductivity_mass_in_electron_masses": {"300 K": [0.72, 0.72, 0.73, 0.82], "600 K": [0.76, 0.76, 0.77, 0.85], "900 K": [0.82, 0.82, 0.83, 0.92]}, "seebeck_mass_in_electron_masses": {"300 K": [1.6, 1.6, 1.7, 1.7], "600 K": [1.7, 1.7, 1.7, 1.7], "900 K": [1.7, 1.7, 1.7, 1.7]}, "highest_power_factor_over_relaxation_time_1e10_W_per_m_K2_s": {"300 K": 13, "600 K": 34, "900 K": 54}, "doping_at_that_power_factor_per_cm3": {"300 K": 2e+20, "600 K": 5e+20, "900 K": 7e+20}, "seebeck_coefficient_at_that_power_factor_microvolt_per_K": {"300 K": -126, "600 K": -142, "900 K": -158}, "gap_of_these_bands_eV": 1.2}, "ground_state": {"method": "r²SCAN", "program": "dft", "energy_above_hull_meV_per_atom": 40, "magnetic_order": "none"}, "notes_on_the_results": {"notes": ["The undoped crystal's own electrons and holes change the coefficient by 10 μV/K or more up to 10¹⁸ per cm³ at 900 K, and the second set's often at heavier doping and lower temperature too. Those values hang on the gap, and on giving electrons and holes the same relaxation time. r²SCAN usually makes a gap too narrow. HSE06 gives these bands a gap of 2.09 eV.", "The bands have a gap of 1.20 eV, against a gap of 1.23 eV without spin–orbit coupling.", "Within 0.3 eV of their bottom, the conduction bands have minima at Γ (one valley, shared by 2 bands) and at Γ (one valley, 0.04 eV higher).", "The undoped values hang on the gap, and the coefficient above all on the assumption that electrons and holes have the same relaxation time. At 600 K they hold only for a perfect crystal, since a real one's defects can outnumber so few carriers. At 600 K the coefficient can be tens of μV/K off, since the sums count no state over 18 kT from the Fermi level. At 300 K the gap is too wide for the sums to give them."]}, "run_times": {"this_property": ["r²SCAN+SOC single point with band energies, 3 runs (14 atoms, 3×3×3 k-mesh): from 14 s (bands at 18 k-points) to 38 s (bands at 50 k-points) on 16 vCPUs (Intel Xeon), summing to 67 s.", "BoltzTraP2, band interpolation and Boltzmann transport (14 atoms, 24 bands, 50 irreducible k-points): 6 s on 4 vCPUs (Intel Xeon).", "BoltzTraP2, band interpolation and search for valleys (14 atoms, 24 bands, 50 irreducible k-points): 2 s on 4 vCPUs (Intel Xeon).", "Together these used 18 vCPU-minutes."]}}